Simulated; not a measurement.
{"formula": "Y3Mg4Au4", "space_group": "Immm", "property": "optical response and colour of a metal", "method": {"name": "r²SCAN", "program": "dft", "known_error": "In our tests on 21 metals, its reflectance near 633 nm missed the measured one by 4 percentage points in the median, but by 19 to 28 in copper, TiN and AuAl₂, and in an earlier test by 38 in VN."}, "notes": ["The spectrum is that of independent particles, without local fields or spin–orbit coupling. The free electrons' damping isn't calculated, but taken as 0.1 eV. The transitions between bands are smeared by 0.1 eV, and their lifetimes, which would smooth peaks and dips, are left out.", "A reflectance is a flat surface's at normal incidence, and the colour is that of its mirror reflection in daylight. They and ε are means over polarisations. The film is free-standing and has that mean ε, and the sunlight is AM1.5G. The sphere is far smaller than the wavelength, and a value for a range is a mean over photon energy.", "r²SCAN puts the filled d bands of Au too high, so any transitions from them begin too low, in a true metal by some tenths of an eV.", "The lowest plasmon is taken as the first energy at which ε₁ rises through zero with an ε₂ under 2, or under 5 if that zero is sharp. The strongest peak of energy loss can lie far higher. Over 8 eV ε₁ often grazes zero, so the plasmon can be many eV wide, and another zero could have counted. Its energy hasn't been tested against measurement."], "structure": {"cell": {"a": 3.899, "b": 8.111, "c": 15.497}, "sites": [["Y", "2a", 0, 0, 0], ["Y", "4j", 0.5, 0, 0.389], ["Mg", "8l", 0, 0.3105, 0.3283], ["Au", "4h", 0, 0.204, 0.5], ["Au", "4i", 0, 0, 0.2414]], "relaxed_in": "r²SCAN", "starting_structure": "a calculated one from the Alexandria database"}, "values": {"unscreened_plasma_energy_of_free_electrons_eV": 4.08, "least_unscreened_plasma_energy_over_polarisations_eV": 3.59, "polarisation_of_plasmon_and_onset": "along a", "lowest_plasmon_eV": 11.41, "interband_onset_eV": null, "reflectance_percent": {"450 nm": 62, "550 nm": 65, "633 nm": 63, "650 nm": 64}, "permittivity_at_633_nm": {"ε1": -8.5, "ε2": 15}, "interband_ε2": {"0.5 eV": 72, "0.75 eV": 49, "1 eV": 36, "1.25 eV": 28, "1.5 eV": 23, "2 eV": 15, "3 eV": 5.4, "5 eV": 5.8}, "plasmonic_quality_−ε1/ε2_at_633_nm": 0.56, "colour_CIELAB": {"L*": 84, "a*": -3, "b*": 3, "C*": 4}, "sunlight_absorbed_by_an_opaque_piece_percent": 33, "daylight_through_a_10_nm_film_percent": 29, "width_of_hyperbolic_range_eV": 0.0, "absorption_of_a_small_sphere_in_water_um2_per_um3": {"400 to 700 nm": 26, "700 to 1350 nm": 4.8}, "mean_interband_ε2_from_800_to_2500_nm": 39}, "ground_state": {"method": "r²SCAN", "program": "dft", "energy_above_hull_meV_per_atom": 31, "magnetic_order": "none"}, "notes_on_the_results": {"notes": ["The free electrons' plasma energy is 4.08 eV (4.6 along a, 3.9 along b and 3.6 along c). The plasmon is given for light polarised along a, where the crystal conducts best. That polarisation's ε₁ first rises through zero at 4.36 eV, but with an ε₂ of 3.2 that is too damped to count as a plasmon. With such a loss a zero counts only if its width is under a fifth of its energy, and this one's width is 1.00 eV. The lowest zero that is sharp, or has little loss, is the plasmon at 11.41 eV.", "Up to 8 eV, the mean ε₂ of the transitions between bands has a local peak of 6.0 at 5.4 eV. For light polarised along a, the ε₂ of the transitions between bands is already over 1 at 0.3 eV, the lowest energy that is looked at, so no onset is given. A clear window, in which it stays under 1 just above the plasmon, is looked for only where the plasmon lies under 5 eV.", "At 633 nm, depending on the polarisation, it reflects 60% along a, 61% along b and 69% along c, a contrast of 9 points.", "Between 0.5 and 5 eV, a small sphere of it in water absorbs with its most prominent peak at 4.20 eV, where its cross-section for each volume is 74 μm² per μm³ and ε is −0.92 + 3.4i for the polarisation that absorbs most. The sphere's plasmon needs ε₁ near −3.5 and a small ε₂.", "From 4.23 eV to 4.81 eV, ε₁ is negative for one polarisation and positive for another, and that is the widest of several such stretches. But to count as hyperbolic it has to be larger in size than ε₂ in both, and no such range is 0.05 eV wide. Within that stretch it comes nearest at 4.60 eV, where ε is 0.84 + 4.1i along a, −0.91 + 4.7i along b and 0.76 + 5.3i along c."]}, "run_times": {"this_property": ["r²SCAN single point with independent-particle optics (11 atoms, 288 k-points, 144-point k-mesh for the optics, 162 bands, k·p interpolation between the k-points): 1.8 min on 4 vCPUs (AMD EPYC)."]}}